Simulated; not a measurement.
{"formula": "C10H14N2O6S2", "space_group": "P2_1/c", "property": "electric field gradients and quadrupole couplings", "method": {"name": "r²SCAN+rVV10", "program": "dft", "known_error": "In our tests on 74 crystals, 83 quadrupole couplings of various elements lay typically 10% from the measured ones, and within 25% four times in five, though small ones can be far off."}, "notes": ["The gradients are for atoms at rest. Vzz is the tensor's principal value of largest size. A coupling is the size of eQVzz/h, for the isotope's tabulated quadrupole moment Q (Stone, IAEA, INDC(NDS)-0833, 2021). A site's number counts its element's sites in the structure's order.", "Our tests had no ²H, and no ¹⁴N in a molecule. Where water or a CH₃, NH₃ or NH₄ group turns, a measured coupling is an average, and can be far smaller.", "The remaining notes are on the crystal's structure and ground state.", "In a crystal of molecules, the gap in r²SCAN+rVV10 was typically 35 to 45% narrower than by G₀W₀ in our tests."], "caution": "Some of these results are doubtful; see the notes after them.", "values": {"sites": {"C1": {"Vzz_1e21_V_per_m2": 3.18, "asymmetry": 0.18}, "C2": {"Vzz_1e21_V_per_m2": 2.41, "asymmetry": 0.34}, "C3": {"Vzz_1e21_V_per_m2": 3.21, "asymmetry": 0.29}, "C4": {"Vzz_1e21_V_per_m2": 3.31, "asymmetry": 0.1}, "C5": {"Vzz_1e21_V_per_m2": -2.05, "asymmetry": 0.29}, "H1": {"Vzz_1e21_V_per_m2": 2.89, "asymmetry": 0.05, "isotope": "2H", "quadrupole_coupling_size_MHz": 0.199, "highest_NQR_line_MHz": 0.152}, "H2": {"Vzz_1e21_V_per_m2": 2.9, "asymmetry": 0.08, "isotope": "2H", "quadrupole_coupling_size_MHz": 0.201, "highest_NQR_line_MHz": 0.155}, "H3": {"Vzz_1e21_V_per_m2": 2.8, "asymmetry": 0.05, "isotope": "2H", "quadrupole_coupling_size_MHz": 0.194, "highest_NQR_line_MHz": 0.147}, "H4": {"Vzz_1e21_V_per_m2": 2.59, "asymmetry": 0.01, "isotope": "2H", "quadrupole_coupling_size_MHz": 0.179, "highest_NQR_line_MHz": 0.135}, "H5": {"Vzz_1e21_V_per_m2": 2.74, "asymmetry": 0.0, "isotope": "2H", "quadrupole_coupling_size_MHz": 0.19, "highest_NQR_line_MHz": 0.142}, "H6": {"Vzz_1e21_V_per_m2": 2.76, "asymmetry": 0.02, "isotope": "2H", "quadrupole_coupling_size_MHz": 0.191, "highest_NQR_line_MHz": 0.144}, "H7": {"Vzz_1e21_V_per_m2": 2.78, "asymmetry": 0.03, "isotope": "2H", "quadrupole_coupling_size_MHz": 0.192, "highest_NQR_line_MHz": 0.146}, "O1": {"Vzz_1e21_V_per_m2": 12.4, "asymmetry": 0.04, "isotope": "17O", "quadrupole_coupling_size_MHz": 7.65, "highest_NQR_line_MHz": 2.3}, "O2": {"Vzz_1e21_V_per_m2": 12.2, "asymmetry": 0.14, "isotope": "17O", "quadrupole_coupling_size_MHz": 7.58, "highest_NQR_line_MHz": 2.26}, "O3": {"Vzz_1e21_V_per_m2": 12.2, "asymmetry": 0.13, "isotope": "17O", "quadrupole_coupling_size_MHz": 7.57, "highest_NQR_line_MHz": 2.26}, "N": {"Vzz_1e21_V_per_m2": -0.26, "asymmetry": 0.81, "Vzz_axis": "towards a neighbouring H", "isotope": "14N", "quadrupole_coupling_size_MHz": 0.126, "highest_NQR_line_MHz": 0.12}, "S": {"Vzz_1e21_V_per_m2": -1.06, "asymmetry": 0.71, "isotope": "33S", "quadrupole_coupling_size_MHz": 1.78, "highest_NQR_line_MHz": 0.965}}}, "structure": {"cell": {"a": 11.277, "b": 7.194, "c": 7.899, "beta": 102.53}, "sites": [["C", "4e", 0.0026, 0.1767, 0.1255], ["C", "4e", 0.0626, 0.0266, 0.5257], ["C", "4e", 0.0919, 0.2033, 0.6017], ["C", "4e", 0.1205, 0.7275, 0.4218], ["C", "4e", 0.1522, 0.6016, 0.9956], ["H", "4e", 0.0267, 0.0412, 0.1817], ["H", "4e", 0.1859, 0.2431, 0.6449], ["H", "4e", 0.19, 0.6342, 0.3962], ["H", "4e", 0.3755, 0.0871, 0.2397], ["H", "4e", 0.3827, 0.1705, 0.0426], ["H", "4e", 0.3875, 0.563, 0.5796], ["H", "4e", 0.5055, 0.0684, 0.173], ["O", "4e", 0.3149, 0.1213, 0.4261], ["O", "4e", 0.3417, 0.0154, 0.7238], ["O", "4e", 0.3759, 0.6981, -0.0017], ["N", "4e", 0.4122, 0.0665, 0.1317], ["S", "4e", 0.3083, 0.5382, 0.041]], "relaxed_in": "r²SCAN+rVV10", "starting_structure": "a measured one from the Crystallography Open Database"}, "ground_state": {"method": "r²SCAN+rVV10", "program": "dft", "energy_above_hull_meV_per_atom": 137, "magnetic_order": "none"}, "notes_on_the_results": {"notes": ["By Löwdin's projections, N's p orbital along the axis of Vzz holds 1.43 electrons, and the two across it 1.41 each on average. These counts move charge from anions to cations, so they compare only between sites with like neighbours, and to about 0.03 electron. In our tests an imbalance of under 0.2 electron followed the gradient poorly.", "Where the asymmetry is near 1, Vzz's sign and axis say little."]}, "run_times": {"this_property": ["r²SCAN+rVV10 single point with electric field gradients (68 atoms, 60 k-points): 18 s on 16 vCPUs (AMD EPYC).", "r²SCAN+rVV10 single point (68 atoms, 60 k-points): 27 s on 16 vCPUs (AMD EPYC).", "Together these used 12 vCPU-minutes."]}}